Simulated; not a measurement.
{"formula": "LaAg", "space_group": "Pm-3m", "property": "relaxed structure and ground state", "method": {"name": "LAK", "program": "VASP 6.6.1", "in_general": "The crystal is relaxed with density functional theory in VASP, a plane-wave PAW code, using LAK, a meta-GGA functional, with spin. DFT starts from a learned potential's guess (PET-MAD or PET-OMat) where that lies near the starting structure, and from the starting structure too where the guess goes far. A few collinear magnetic orders are tried wherever a moment survives, and the relaxation keeps the starting symmetry unless such an order lowers it. All this is at 0 K, for perfectly ordered crystals, without zero-point energy, spin–orbit coupling, a Hubbard U or long-range dispersion forces. VASP gives the energies, forces and stresses, and our own optimiser moves the atoms and the cell, with the stress corrected for the finite cutoff."}, "structure": {"cell": {"a": 3.927}, "sites": [["La", "1a", 0, 0, 0], ["Ag", "1b", 0.5, 0.5, 0.5]], "relaxed_in": "LAK", "starting_structure": "a calculated one from the Materials Project", "before_relaxation": {"space_group": "Pm-3m", "cell": {"a": 3.811}, "sites": [["La", "1a", 0, 0, 0], ["Ag", "1b", 0.5, 0.5, 0.5]]}}, "values": {"volume_Å3_per_atom": 30.28, "density_g_per_cm3": 6.77, "formation_energy_eV_per_atom": -0.165, "band_gap_eV": 0.0, "magnetic_order": "none"}, "notes_on_the_results": {"notes": ["Relaxed LaAg: space group Pm-3m, 2 atoms in the primitive cell, 30.28 Å³ per atom, 6.77 g/cm³", "Neighbours: La has 8 Ag at 3.40 Å and 6 La at 3.93 Å. Ag has 8 La at 3.40 Å [cube]. The shortest Ag–Ag distance is 3.93 Å.", "Formation energy: −0.165 eV per atom, from double hcp La (space group P6_3/mmc, antiferromagnetic in LAK, unlike the real metal) and fcc Ag (space group Fm-3m).", "Magnetism: no moments. No lower state came from starting with parallel spins.", "Band gap (LAK): none, so it is a metal. The density of states at the Fermi level, averaged over about 0.1 eV, is 0.78 per eV per atom."]}, "run_times": {"this_calculation": ["The learned potential PET-MAD, first guess at the structure, which DFT may not use (2 atoms): 10 s on 4 vCPUs (AMD EPYC).", "VASP, LAK single point, 3 runs (2 atoms, light settings): from 29 s (686 k-points) to 68 s (686 k-points, spin-polarised) on 4 vCPUs (AMD EPYC), summing to 2.5 min.", "The learned potential PET-OMat, finite-difference Hessian to precondition DFT's relaxation, 2 runs (2 atoms): 10 s each on 4 vCPUs.", "VASP, LAK relaxation, 2 runs (2 atoms): 2.1 min (864 k-points, 4 steps) and 2.4 min (2,048 k-points, 3 steps) on 4 vCPUs (AMD EPYC).", "VASP, LAK single point with band energies (2 atoms, 686 k-points, bands at 85 k-points): 69 s on 4 vCPUs (AMD EPYC).", "Together these used 35 vCPU-minutes."]}}